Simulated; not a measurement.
{"formula": "ScAg", "space_group": "Pm-3m", "property": "a calculation that gave no result", "of": {"calculation": "a search for hops corrected by DFT", "settings": {"ion": "Ag", "by": "interstitial", "directions": 1}}, "method": {"name": "a search for hops corrected by DFT, for the crystal as relaxed in r²SCAN", "program": "UPET 0.3.1, and the DFT code"}, "structure": {"cell": {"a": 3.415}, "sites": [["Sc", "1a", 0, 0, 0], ["Ag", "1b", 0.5, 0.5, 0.5]], "relaxed_in": "r²SCAN", "starting_structure": "a measured one from the Crystallography Open Database"}, "ground_state": {"method": "r²SCAN", "program": "dft", "energy_above_hull_meV_per_atom": 0, "magnetic_order": "none"}, "notes_on_the_results": {"notes": ["No barrier is given for interstitial Ag, since one candidate hop's saddle wasn't reached or wasn't sought, and the learned potential's rough energy halfway along it, 0.02 eV in this supercell, leaves open that this hop gives a lower path, once 0.05 eV is allowed for that energy's error. The search ran in the learned potential PET-MAD, in a supercell of 54 atoms that repeats every 10.2 Å, with the crystal's lattice held. The interstitial is neutral, since the crystal is a metal. As the potential relaxes it, without DFT, the interstitial can rest in several forms. Form A is at (0.17, 0.17, 0.50), with 3 Ag at 2.49 to 2.74 Å and 2 Sc at 2.53 Å. Form B, which is 0.03 eV lower, is a pair of Ag atoms 2.48 Å apart that share one Ag site. In r²SCAN, with the potential's correction for the cell's size, form A is the lowest, and form B is 0.02 eV higher. Energies are counted from the interstitial's lowest form, and the potential's values, with the same correction for the cell's size, are in brackets. Those values, all of the potential's other figures below and the lengths of the hops come from structures that the potential relaxed and DFT didn't. The interstitial's hop calculated in r²SCAN is one from form A to form A, of 1.53 Å along ⟨110⟩, with its saddle at 0.10 eV (0.16). For the lowest interstitial, DFT's energy is that of a structure which the potential relaxed and DFT didn't. The potential's own energies, on structures that it relaxed and DFT didn't, give 0.16 eV. Taken as they stand, DFT's give a path in all three directions at 0.10 eV, which includes +0.05 eV for the cell's size, from structures that the potential relaxed and DFT didn't. That figure is at best an upper limit, and doesn't count as a value. The path also needs 1 other kind of hop, with a lower saddle, which only the potential calculated. In the supercell the potential has 0.11 eV for the saddle that limits its own easiest path, and on the same structures, with no atom moved, a second potential, PET-OMat, has 0.08 eV."]}, "run_times": {"this_calculation": ["The learned potential PET-MAD, relaxations and nudged elastic bands for an interstitial's hops, then single points of the smaller cell in PET-OMat (55 atoms, at least 6 paths, minima and saddles relaxed again with 217 atoms): 3.8 min on 16 vCPUs (Intel Xeon).", "The learned potential PET-MAD, finite-difference Hessian to precondition DFT's steps, 3 runs (55 atoms): 40 to 41 s each on 4 vCPUs (AMD EPYC), summing to 2.0 min.", "r²SCAN single point, 5 runs (55 atoms, 54 k-points): 47 to 94 s each on 16 vCPUs, summing to 5.5 min.", "Together these used 2.6 vCPU-hours."]}}